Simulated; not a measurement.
{"material": "amorphous Al₇₁La₁₅Ba₁₄ oxynitride with 32% N", "nominal_atomic_percent": {"Al": 31.8, "Ba": 6.27, "La": 6.72, "N": 17.67, "O": 37.54}, "how_its_cells_were_made": "The learned potential PET-MAD-S 1.6 cooled 6 melts of about 101 atoms (starting temperature 3300 to 3900 K) at 72 to 85 K/ps, with its pressure corrected to DFT's, to 45% of their starting temperature, and then to 300 K in a few ps. VASP, in r²SCAN+rVV10 without spin, then relaxed each glass's atoms and volume at 0 K. Springs kept the hot anions from pairing. So fast a quench leaves more disorder than a real glass has, and the composition may really crystallise or unmix.", "cell": "Number 4 of 6. One cell's values scatter about the glass's.", "atoms_in_the_cell": {"Al": 31, "Ba": 6, "La": 6, "N": 17, "O": 36}, "structure": {"method": "A learned potential's quench, last relaxed in r²SCAN+rVV10 by our DFT code.", "cubic_cell_side_angstrom": 10.94, "positions_angstrom": {"Al": [[0.89, 4.88, 10.23], [7.25, 0.79, 7.09], [0.5, 2.13, 2.55], [0.05, 8.22, 6.46], [2.4, 9.22, 8.01], [4.43, 4.13, 3.39], [10.67, 10.67, 4.46], [3.67, 10.86, 0.38], [10.67, 7.88, 3.31], [3.41, 1.25, 2.72], [1.31, 0.08, 10.32], [1.56, 2.93, 7.7], [5.33, 9.58, 6.88], [3.77, 8.23, 10.93], [6.12, 0.02, 0.88], [6.84, 2.27, 9.64], [8.71, 2.27, 0.55], [10.65, 10.92, 7.58], [9.18, 6.04, 5.63], [6.84, 5.7, 4.38], [1.65, 5.31, 2.3], [4.12, 0.83, 8.38], [1.77, 10.27, 2.22], [6.48, 4.32, 0.76], [8.77, 0.11, 9.77], [5.15, 5.55, 9.4], [6.31, 7.17, 7.05], [8.44, 9.03, 8.34], [2.02, 3.75, 4.37], [10.52, 2.23, 9.27], [2.45, 6.63, 8.32]], "Ba": [[0.15, 7.96, 10.63], [5.24, 3.59, 6.93], [3.42, 3.13, 10.94], [6.66, 7.81, 1.06], [6.88, 1.71, 3.65], [7.65, 8.95, 4.55]], "La": [[8.63, 5.14, 9.13], [3.85, 7.7, 3.83], [9.41, 5.26, 2.04], [9.29, 10.36, 1.71], [2.39, 0.72, 5.65], [9.87, 2.9, 5.69]], "N": [[8.74, 10.82, 7.91], [0.32, 10.04, 6.07], [0.1, 1.76, 7.46], [0.29, 9.61, 3.03], [7.49, 0.91, 10.92], [10.25, 7.36, 5.02], [3.5, 2.6, 3.99], [1.07, 3.3, 9.43], [10.46, 0.64, 10.34], [3.73, 10.28, 7.35], [1.82, 1.17, 1.68], [4.7, 1.01, 1.46], [5.92, 3.88, 9.98], [2.21, 9.68, 0.49], [0.7, 3.91, 3.08], [8.76, 2.84, 9.65], [5.92, 1.31, 8.35]], "O": [[8.62, 9.25, 10.13], [7.7, 3.32, 1.58], [9.17, 7.83, 2.28], [5.01, 9.74, 10.9], [3.06, 0.72, 9.85], [4.84, 6.82, 10.51], [1.78, 7.8, 7.05], [3.06, 10.54, 3.56], [9.71, 7.99, 7.76], [9.5, 4.87, 6.88], [10.24, 5.32, 10.85], [8.48, 5.02, 4.24], [6.39, 5.91, 8.2], [0.72, 6.76, 2.41], [0.99, 6.16, 9.06], [3.86, 7.93, 1.77], [1.02, 10.11, 8.72], [7.62, 5.64, 0.47], [7.0, 10.21, 2.22], [6.09, 6.99, 3.5], [9.82, 1.9, 1.88], [3.17, 2.12, 7.55], [7.7, 2.21, 6.13], [7.44, 6.58, 5.85], [6.76, 8.71, 7.8], [5.1, 4.3, 1.83], [2.02, 5.13, 0.63], [2.99, 5.26, 3.61], [0.48, 1.37, 4.26], [6.3, 10.7, 5.94], [9.01, 0.1, 4.06], [2.94, 8.09, 9.28], [1.55, 3.66, 6.05], [5.69, 4.43, 4.57], [3.7, 5.41, 8.33], [5.06, 7.98, 6.1]]}}, "density": {"method": "The volume that VASP's r²SCAN+rVV10 gave after the learned potential's quench.", "known_error": "It was 4% from the measured density (root mean square) in 45 oxide glasses and dense films.", "g_per_cm3": 4.19}, "thermal_conductivity": {"method": "Calculated by the harmonic theory of Allen and Feldman, in r²SCAN+rVV10 without spin, by our plane-wave PAW DFT code. That relaxed the cell's atoms again at its volume, to 0.003 eV/Å, and found its force constants by perturbation theory, at 500 eV and Γ. They were interpolated to 4×4×4 wavevectors, with the long-ranged forces of the Born charges. A mode's diffusivity sums its couplings to the others by the heat flux, and we gave that sum's delta function a Gaussian's standard deviation of 1.4 meV, which is four spacings of the lower half of the modes. The modes have Bose–Einstein statistics, and the structure is frozen at every temperature. Anharmonicity, the long free paths of sound waves, any electrons' heat and a film's interfaces are left out.", "known_error": "It usually reads low, and it failed its check on films. For about 55 bulk oxide glasses at room temperature, it gave a median 0.8 of the measured value, and 0.65 to 1.1 for eight in ten. About a quarter of those were measured as diffusivities, which we multiplied by our own heat capacities. For 19 oxide and nitride films the median was 0.8 too, but that range was 0.5 to 1.6, and it predicted the changes between one laboratory's films no better than assuming none. In–Zn and In–Ga–Zn oxides read 0.45 to 0.75, and no oxide of Hf or Zr could be checked. Other temperatures are nearly unchecked, and the cold values can be much lower still, as Si₃N₄'s was at 100 K.", "at_300_k_w_per_m_k": 0.827, "along_x_y_and_z_at_300_k_w_per_m_k": [0.874, 0.81, 0.796], "by_temperature_w_per_m_k": {"100 K": 0.349, "150 K": 0.525, "200 K": 0.659, "250 K": 0.756, "300 K": 0.827, "400 K": 0.917, "500 K": 0.969, "600 K": 1.0}}, "dielectric_response": {"method": "Perturbation theory in r²SCAN+rVV10 by our DFT code, on a shifted 2×2×2 mesh, with the ions' part from the harmonic modes at Γ. One soft mode can dominate that part in a cell.", "known_error": "These weren't themselves checked against measurements. In 356 oxide cells both constants were a median 2% above those of a method in VASP, whose static constant erred by about 25% against measured oxides. That one was 1.6 to 1.8 times too high for five of nine films with much La or Zr, and only 0.4 to 0.6 of the four highest measured constants, those of Nb₂O₅, SrTa₂O₆, LaLuO₃ and a bismuth borate.", "electronic_dielectric_constant": 3.64, "static_dielectric_constant": 12.1, "mean_born_charges_e": {"Al": 2.53, "Ba": 2.69, "La": 3.92, "N": -2.43, "O": -2.14}}, "run_times": ["r²SCAN+rVV10 relaxation, perturbation theory with a field and Allen–Feldman sums in our DFT code (96 atoms): 358 s on 16 vCPUs (AMD EPYC)."]}